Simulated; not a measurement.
{"series": "A free film of a compound in the phase monoclinic (P2₁/c) with (001) faces, 6 layers of cations thick, at its crystal's own lattice, with 1 × (O replaced by 2 F) on each face of the cell", "what_changes": "the compound", "about": "These values are gathered from the members' own records, and the series may have further members that aren't given here. A pair of members is compared in the methods that have both. The methods disagree on it if two put it in opposite orders, each by more than any stated margin, and it's otherwise too close to tell if one is within that margin. Signs are counted likewise. A percentage is null where the mean size is within the margin. Agreement between methods doesn't show that they're right.", "quantities": [{"quantity": "the mean surface energy of its two faces, against free HF and H2O at 0 K, in J/m²", "methods_and_checks": ["Single points, in VASP unless another code is named, on r²SCAN+rVV10 structures that the learned potential PET-MAD searched, at 0 K with static nuclei. One-shot HSE06 is HSE06's energy and levels on r²SCAN+rVV10's orbitals, without self-consistency. It hasn't been checked against measurements. A search with twice the effort, from another seed, found a lower form, by over 0.02 J/m², in 3 of 34 films with an ending or moved ions that keep their phase. The largest gain was 0.09 J/m², or 8% of their mean surface energy. The records give the forms so found, but a film with no such start may have missed as much."], "members": [{"member": "HfO2", "r²SCAN+rVV10": 0.183, "r²SCAN": -0.012, "PBEsol": 0.06, "LDA": 0.102, "one-shot HSE06": -0.015, "HSE06": -0.017}, {"member": "ZrO2", "r²SCAN+rVV10": 0.079, "r²SCAN": -0.103, "PBEsol": -0.021, "LDA": 0.03, "one-shot HSE06": -0.097, "HSE06": -0.099}, {"member": "Hf0.5Zr0.5O2", "r²SCAN+rVV10": 0.125, "r²SCAN": -0.063, "PBEsol": 0.015, "LDA": 0.06, "one-shot HSE06": -0.06, "HSE06": -0.063}], "agreement": {"margin": 0.02, "all methods": {"on_each_member's_sign": {"agree": 0, "disagree": 2, "too_close_to_tell": 1}, "on_each_pair's_order": {"agree": 3, "disagree": 0}}, "r²SCAN against r²SCAN+rVV10": {"on_each_member's_sign": {"agree": 0, "disagree": 2, "too_close_to_tell": 1}, "on_each_pair's_order": {"agree": 3, "disagree": 0}, "mean_difference": -0.188, "mean_absolute_difference_as_percent_of_the_mean_size": 146.0, "mean_absolute_difference_in_changes_between_members_as_percent_of_their_mean_size": 12.5}, "PBEsol against r²SCAN+rVV10": {"on_each_member's_sign": {"agree": 1, "disagree": 1, "too_close_to_tell": 1}, "on_each_pair's_order": {"agree": 3, "disagree": 0}, "mean_difference": -0.111, "mean_absolute_difference_as_percent_of_the_mean_size": 86.0, "mean_absolute_difference_in_changes_between_members_as_percent_of_their_mean_size": 22.1}, "LDA against r²SCAN+rVV10": {"on_each_member's_sign": {"agree": 3, "disagree": 0}, "on_each_pair's_order": {"agree": 3, "disagree": 0}, "mean_difference": -0.065, "mean_absolute_difference_as_percent_of_the_mean_size": 50.4, "mean_absolute_difference_in_changes_between_members_as_percent_of_their_mean_size": 30.8}, "one-shot HSE06 against r²SCAN+rVV10": {"on_each_member's_sign": {"agree": 0, "disagree": 2, "too_close_to_tell": 1}, "on_each_pair's_order": {"agree": 3, "disagree": 0}, "mean_difference": -0.186, "mean_absolute_difference_as_percent_of_the_mean_size": 144.4, "mean_absolute_difference_in_changes_between_members_as_percent_of_their_mean_size": 21.2}, "HSE06 against r²SCAN+rVV10": {"on_each_member's_sign": {"agree": 0, "disagree": 2, "too_close_to_tell": 1}, "on_each_pair's_order": {"agree": 3, "disagree": 0}, "mean_difference": -0.189, "mean_absolute_difference_as_percent_of_the_mean_size": 146.3, "mean_absolute_difference_in_changes_between_members_as_percent_of_their_mean_size": 21.2}}}, {"quantity": "the film's energy over the compound's usual crystal, against free HF and H2O at 0 K, in meV per cation", "methods_and_checks": ["Single points, in VASP unless another code is named, on r²SCAN+rVV10 structures that the learned potential PET-MAD searched, at 0 K with static nuclei. One-shot HSE06 is HSE06's energy and levels on r²SCAN+rVV10's orbitals, without self-consistency. It hasn't been checked against measurements. A search with twice the effort, from another seed, found a lower form, by over 0.02 J/m², in 3 of 34 films with an ending or moved ions that keep their phase. The largest gain was 0.09 J/m², or 8% of their mean surface energy. The records give the forms so found, but a film with no such start may have missed as much."], "members": [{"member": "HfO2", "r²SCAN+rVV10": 50.3, "r²SCAN": -3.2, "PBEsol": 16.5, "LDA": 27.9, "one-shot HSE06": -4.1, "HSE06": -4.8}, {"member": "ZrO2", "r²SCAN+rVV10": 21.9, "r²SCAN": -28.8, "PBEsol": -5.7, "LDA": 8.2, "one-shot HSE06": -27.0, "HSE06": -27.6}, {"member": "Hf0.5Zr0.5O2", "r²SCAN+rVV10": 34.9, "r²SCAN": -17.1, "PBEsol": 4.4, "LDA": 16.8, "one-shot HSE06": -16.6, "HSE06": -17.2}], "agreement": {"margin": 3.0, "all methods": {"on_each_member's_sign": {"agree": 0, "disagree": 3}, "on_each_pair's_order": {"agree": 3, "disagree": 0}}, "r²SCAN against r²SCAN+rVV10": {"on_each_member's_sign": {"agree": 0, "disagree": 3}, "on_each_pair's_order": {"agree": 3, "disagree": 0}, "mean_difference": -52.1, "mean_absolute_difference_as_percent_of_the_mean_size": 145.8, "mean_absolute_difference_in_changes_between_members_as_percent_of_their_mean_size": 9.9}, "PBEsol against r²SCAN+rVV10": {"on_each_member's_sign": {"agree": 2, "disagree": 1}, "on_each_pair's_order": {"agree": 3, "disagree": 0}, "mean_difference": -30.6, "mean_absolute_difference_as_percent_of_the_mean_size": 85.8, "mean_absolute_difference_in_changes_between_members_as_percent_of_their_mean_size": 21.8}, "LDA against r²SCAN+rVV10": {"on_each_member's_sign": {"agree": 3, "disagree": 0}, "on_each_pair's_order": {"agree": 3, "disagree": 0}, "mean_difference": -18.1, "mean_absolute_difference_as_percent_of_the_mean_size": 50.6, "mean_absolute_difference_in_changes_between_members_as_percent_of_their_mean_size": 30.6}, "one-shot HSE06 against r²SCAN+rVV10": {"on_each_member's_sign": {"agree": 0, "disagree": 3}, "on_each_pair's_order": {"agree": 3, "disagree": 0}, "mean_difference": -51.6, "mean_absolute_difference_as_percent_of_the_mean_size": 144.5, "mean_absolute_difference_in_changes_between_members_as_percent_of_their_mean_size": 19.4}, "HSE06 against r²SCAN+rVV10": {"on_each_member's_sign": {"agree": 0, "disagree": 3}, "on_each_pair's_order": {"agree": 3, "disagree": 0}, "mean_difference": -52.2, "mean_absolute_difference_as_percent_of_the_mean_size": 146.3, "mean_absolute_difference_in_changes_between_members_as_percent_of_their_mean_size": 19.7}}}, {"quantity": "the film's gap, in eV", "methods_and_checks": ["Single points, in VASP unless another code is named, on r²SCAN+rVV10 structures that the learned potential PET-MAD searched, at 0 K with static nuclei. One-shot HSE06 is HSE06's energy and levels on r²SCAN+rVV10's orbitals, without self-consistency. The crystals' ionisation energies in HSE06, one-shot or self-consistent, against 9 from photoemission on oxides and GaN: 7% off on average (our mark is 10%), and 3 are too large in size; the changes between them are 71% off (mark 50%), and 24 of 27 go the right way. This missed our marks. A search with twice the effort, from another seed, found a lower form, by over 0.02 J/m², in 3 of 34 films with an ending or moved ions that keep their phase. The largest gain was 0.09 J/m², or 8% of their mean surface energy. The records give the forms so found, but a film with no such start may have missed as much. One-shot gaps are wider than self-consistent ones by 10% in TiO2, 32% in CeO2, and within 5% of them in our other compounds that had both."], "members": [{"member": "HfO2", "r²SCAN+rVV10": 4.5, "one-shot HSE06": 5.72, "HSE06": 5.61}, {"member": "ZrO2", "r²SCAN+rVV10": 4.11, "one-shot HSE06": 5.31, "HSE06": 5.2}, {"member": "Hf0.5Zr0.5O2", "r²SCAN+rVV10": 4.21, "one-shot HSE06": 5.43, "HSE06": 5.31}], "agreement": {"margin": 0.05, "all methods": {"on_each_member's_sign": {"agree": 3, "disagree": 0}, "on_each_pair's_order": {"agree": 3, "disagree": 0}}, "one-shot HSE06 against r²SCAN+rVV10": {"on_each_member's_sign": {"agree": 3, "disagree": 0}, "on_each_pair's_order": {"agree": 3, "disagree": 0}, "mean_difference": 1.21, "mean_absolute_difference_as_percent_of_the_mean_size": 28.4, "mean_absolute_difference_in_changes_between_members_as_percent_of_their_mean_size": 5.1}, "HSE06 against r²SCAN+rVV10": {"on_each_member's_sign": {"agree": 3, "disagree": 0}, "on_each_pair's_order": {"agree": 3, "disagree": 0}, "mean_difference": 1.1, "mean_absolute_difference_as_percent_of_the_mean_size": 25.7, "mean_absolute_difference_in_changes_between_members_as_percent_of_their_mean_size": 5.1}}}, {"quantity": "the crystal's ionisation energy through the film's faces, as their mean, in eV", "methods_and_checks": ["Single points, in VASP unless another code is named, on r²SCAN+rVV10 structures that the learned potential PET-MAD searched, at 0 K with static nuclei. One-shot HSE06 is HSE06's energy and levels on r²SCAN+rVV10's orbitals, without self-consistency. The crystals' ionisation energies in HSE06, one-shot or self-consistent, against 9 from photoemission on oxides and GaN: 7% off on average (our mark is 10%), and 3 are too large in size; the changes between them are 71% off (mark 50%), and 24 of 27 go the right way. This missed our marks. A search with twice the effort, from another seed, found a lower form, by over 0.02 J/m², in 3 of 34 films with an ending or moved ions that keep their phase. The largest gain was 0.09 J/m², or 8% of their mean surface energy. The records give the forms so found, but a film with no such start may have missed as much. One-shot gaps are wider than self-consistent ones by 10% in TiO2, 32% in CeO2, and within 5% of them in our other compounds that had both."], "members": [{"member": "HfO2", "r²SCAN+rVV10": 7.69, "one-shot HSE06": 8.42, "HSE06": 8.44}, {"member": "ZrO2", "r²SCAN+rVV10": 7.71, "one-shot HSE06": 8.45, "HSE06": 8.45}, {"member": "Hf0.5Zr0.5O2", "r²SCAN+rVV10": 7.68, "one-shot HSE06": 8.42, "HSE06": 8.43}], "agreement": {"margin": 0.05, "all methods": {"on_each_member's_sign": {"agree": 3, "disagree": 0}, "on_each_pair's_order": {"agree": 0, "disagree": 0, "too_close_to_tell": 3}}, "one-shot HSE06 against r²SCAN+rVV10": {"on_each_member's_sign": {"agree": 3, "disagree": 0}, "on_each_pair's_order": {"agree": 0, "disagree": 0, "too_close_to_tell": 3}, "mean_difference": 0.737, "mean_absolute_difference_as_percent_of_the_mean_size": 9.6, "mean_absolute_difference_in_changes_between_members_as_percent_of_their_mean_size": null}, "HSE06 against r²SCAN+rVV10": {"on_each_member's_sign": {"agree": 3, "disagree": 0}, "on_each_pair's_order": {"agree": 0, "disagree": 0, "too_close_to_tell": 3}, "mean_difference": 0.747, "mean_absolute_difference_as_percent_of_the_mean_size": 9.7, "mean_absolute_difference_in_changes_between_members_as_percent_of_their_mean_size": null}}}, {"quantity": "the energy of the change from the bare film, against free HF and H2O at 0 K, in eV for each (O replaced by 2 F)", "methods_and_checks": ["Single points, in VASP unless another code is named, on r²SCAN+rVV10 structures that the learned potential PET-MAD searched, at 0 K with static nuclei. One-shot HSE06 is HSE06's energy and levels on r²SCAN+rVV10's orbitals, without self-consistency. It hasn't been checked against measurements. A search with twice the effort, from another seed, found a lower form, by over 0.02 J/m², in 3 of 34 films with an ending or moved ions that keep their phase. The largest gain was 0.09 J/m², or 8% of their mean surface energy. The records give the forms so found, but a film with no such start may have missed as much."], "members": [{"member": "HfO2", "r²SCAN+rVV10": -3.044, "r²SCAN": -2.927, "PBEsol": -2.697, "LDA": -3.104, "one-shot HSE06": -2.685, "HSE06": -2.681}, {"member": "ZrO2", "r²SCAN+rVV10": -2.927, "r²SCAN": -2.82, "PBEsol": -2.626, "LDA": -3.033, "one-shot HSE06": -2.635, "HSE06": -2.639}, {"member": "Hf0.5Zr0.5O2", "r²SCAN+rVV10": -2.988, "r²SCAN": -2.877, "PBEsol": -2.663, "LDA": -3.065, "one-shot HSE06": -2.662, "HSE06": -2.662}], "agreement": {"margin": 0.03, "all methods": {"on_each_member's_sign": {"agree": 3, "disagree": 0}, "on_each_pair's_order": {"agree": 1, "disagree": 0, "too_close_to_tell": 2}}, "r²SCAN against r²SCAN+rVV10": {"on_each_member's_sign": {"agree": 3, "disagree": 0}, "on_each_pair's_order": {"agree": 3, "disagree": 0}, "mean_difference": 0.112, "mean_absolute_difference_as_percent_of_the_mean_size": 3.7, "mean_absolute_difference_in_changes_between_members_as_percent_of_their_mean_size": 8.5}, "PBEsol against r²SCAN+rVV10": {"on_each_member's_sign": {"agree": 3, "disagree": 0}, "on_each_pair's_order": {"agree": 3, "disagree": 0}, "mean_difference": 0.324, "mean_absolute_difference_as_percent_of_the_mean_size": 10.9, "mean_absolute_difference_in_changes_between_members_as_percent_of_their_mean_size": 39.3}, "LDA against r²SCAN+rVV10": {"on_each_member's_sign": {"agree": 3, "disagree": 0}, "on_each_pair's_order": {"agree": 3, "disagree": 0}, "mean_difference": -0.081, "mean_absolute_difference_as_percent_of_the_mean_size": 2.7, "mean_absolute_difference_in_changes_between_members_as_percent_of_their_mean_size": 39.3}, "one-shot HSE06 against r²SCAN+rVV10": {"on_each_member's_sign": {"agree": 3, "disagree": 0}, "on_each_pair's_order": {"agree": 1, "disagree": 0, "too_close_to_tell": 2}, "mean_difference": 0.326, "mean_absolute_difference_as_percent_of_the_mean_size": 10.9, "mean_absolute_difference_in_changes_between_members_as_percent_of_their_mean_size": 57.3}, "HSE06 against r²SCAN+rVV10": {"on_each_member's_sign": {"agree": 3, "disagree": 0}, "on_each_pair's_order": {"agree": 1, "disagree": 0, "too_close_to_tell": 2}, "mean_difference": 0.326, "mean_absolute_difference_as_percent_of_the_mean_size": 10.9, "mean_absolute_difference_in_changes_between_members_as_percent_of_their_mean_size": 64.1}}}, {"quantity": "the mean surface stress, in N/m", "methods_and_checks": ["Single points, in VASP unless another code is named, on r²SCAN+rVV10 structures that the learned potential PET-MAD searched, at 0 K with static nuclei. One-shot HSE06 is HSE06's energy and levels on r²SCAN+rVV10's orbitals, without self-consistency. It hasn't been checked against measurements. A search with twice the effort, from another seed, found a lower form, by over 0.02 J/m², in 3 of 34 films with an ending or moved ions that keep their phase. The largest gain was 0.09 J/m², or 8% of their mean surface energy. The records give the forms so found, but a film with no such start may have missed as much."], "members": [{"member": "HfO2", "r²SCAN+rVV10": 0.87}, {"member": "ZrO2", "r²SCAN+rVV10": 0.91}, {"member": "Hf0.5Zr0.5O2", "r²SCAN+rVV10": 0.85}]}]}